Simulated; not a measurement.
{"reaction": "SrMe2 → SrMe + Me", "what": "Loss of Me from dimethylstrontium as a radical, in the gas", "ligands": {"Me": "methyl"}, "about": "Each species is calculated as one uncharged molecule in vacuum, in its lowest form found, whatever its form in a real solid, liquid or vapour. Molecules are chosen to fill series, and some have never been made.", "series": ["Loss of Me from MMe2 as a radical, in the gas", "Loss of X from SrX2 as a radical, in the gas"], "method": {"program": "The DFT code, in Gaussian basis sets, with all electrons and scalar relativity (X2C).", "structures": "Shapes, conformers and spins were searched with the learned potential OrbMol-v2. The lowest few of each spin were then relaxed in PBE0-D3(BJ), which also gave the harmonic vibrations. That used x2c-TZVPPall on C and H, and the energies' basis on other atoms.", "energies": "Single points on those structures, each with a search for lower electronic states, in x2c-TZVPPall (quadruple zeta from K on) with added diffuse functions, and with no counterpoise correction. Open shells are unrestricted, and so is a singlet where that lowers it. Each species has the spin that is lowest in ωB97M-V, which is the main method. ωB97M(2) is a double hybrid.", "CCSD(T)": "On restricted Hartree–Fock orbitals, in x2c-TZVPPall, plus MP2's change on going to x2c-QZVPPall with added diffuse functions. Hf to Hg instead have cc-pwCVTZ-PP and cc-pwCVQZ-PP, with core potentials. The valence is correlated, with any shells just under it, and the rest is frozen. It isn't extrapolated to a complete basis.", "thermal_terms": "An ideal gas at 1 bar, of rigid rotors with PBE0-D3(BJ)'s unscaled harmonic vibrations. The entropy of modes under about 100 cm⁻¹ is damped by Grimme's formula. Only one conformer counts, so entropies and free energies of floppy molecules are rough. All the methods share these terms, and the spin–orbit shift.", "charges_and_bond_orders": "Intrinsic charges and spin populations come from the DFT code's own form of intrinsic atomic orbitals, and bond orders are Wiberg–Mayer indices in similar orbitals.", "spin_orbit_coupling": "Its shift is that of self-consistent two-component PBE0, in a triple-zeta basis with spin–orbit core potentials on heavy atoms. A light degenerate radical has its first-order lowering instead, and a free F, Cl or Br atom has its hydride's shift plus that lowering (an atom's from the DFT code's built-in PBE atom)."}, "check_against_measurements": "This reaction counts as unchecked, as the check had too few cases like it. On 36 measured main-group bond enthalpies (nearly all to H, halogens or alkyls, and none of them to Ga or In), ωB97M-V is off by a mean of 10 kJ/mol (3.1%), and passes the marks that were set beforehand.", "check_of_the_search": "Of 139 random reactions that were searched again, with 2.5 times the effort and other random starts, 0 of 263 species and 2 of 32 saddles came out over 4 kJ/mol lower. The largest fall in a barrier was 41 kJ/mol (13%). The reaction enthalpies moved by a mean of 0.1 kJ/mol (0.04%). That leaves out 1 whose repeat hadn't ended.", "products_less_reactants": {"enthalpy_at_298_K_kJ_per_mol": {"ωB97M-V": 202.7, "PBE0-D3(BJ)": 183.3, "r²SCAN-D4": 175.8, "ωB97M(2)": 185.9, "CCSD(T)": 191.9}, "agreement": "The 5 values agree on its sign. They span 27 kJ/mol, or 13% of ωB97M-V's.", "its_parts_kJ_per_mol": {"ωB97M-V electronic energy": 208.8, "spin–orbit shift": 0.0, "PBE0-D3(BJ) zero-point energy": -6.9, "heating to 298 K": 0.8}, "PBE0-D3(BJ)_entropy_at_298_K_J_per_mol_K": 111, "ωB97M-V_Gibbs_energy_at_1_bar_kJ_per_mol": {"298 K": 170, "500 K": 145, "700 K": 120}, "D3(BJ)_dispersion's_part_of_PBE0's_value_kJ_per_mol": 1.9}, "the_broken_bond_in_PBE0-D3(BJ)": {"ligand": "Me", "distances_Å": {"Sr–C": 2.516}, "bond_order": 0.46, "relaxed_force_constant_N_per_m": 93, "ligand's_intrinsic_charge_e": -0.83, "ligand's_Bader_charge_e": -0.75, "electronic_energy_to_part_the_unrelaxed_fragments_kJ_per_mol": 235, "their_relaxation_afterwards_kJ_per_mol": {"the rest": -1, "the ligand": -46}}, "ceilings_on_the_rate": {"method": "A rough ceiling, as no path was searched: the equilibrium constant, times the rate at which the two products would rejoin if every collision of hard spheres 5 Å across did so, and at most kT/h. A barrier to rejoining, a change of spin or the need to line up makes the real rate lower, perhaps by powers of ten. It's the forward rate alone, in the high-pressure limit, so a small molecule at a reactor's pressure can be far slower, and a surface far faster. The rates aren't checked against measurements, and an error of 10 kJ/mol changes one 8-fold at 300 °C. The methods share their entropies, whose error can be tenfold too, and isn't in the spread.", "200 °C": {"log10_of_the_rate_per_s": {"ωB97M-V": -6.3, "PBE0-D3(BJ)": -4.2, "r²SCAN-D4": -3.3, "ωB97M(2)": -4.5, "CCSD(T)": -5.1}, "spread_across_methods_in_powers_of_ten": 3.0, "in_ωB97M-V": {"set_by": "the products' parting", "ΔH_kJ_per_mol": 201, "log10_of_the_prefactor_of_exp(−ΔH/RT)_per_s": 15.9}}, "300 °C": {"log10_of_the_rate_per_s": {"ωB97M-V": -2.4, "PBE0-D3(BJ)": -0.6, "r²SCAN-D4": 0.1, "ωB97M(2)": -0.8, "CCSD(T)": -1.4}, "spread_across_methods_in_powers_of_ten": 2.5, "in_ωB97M-V": {"set_by": "the products' parting", "ΔH_kJ_per_mol": 200, "log10_of_the_prefactor_of_exp(−ΔH/RT)_per_s": 15.8}}, "400 °C": {"log10_of_the_rate_per_s": {"ωB97M-V": 0.4, "PBE0-D3(BJ)": 1.9, "r²SCAN-D4": 2.5, "ωB97M(2)": 1.7, "CCSD(T)": 1.2}, "spread_across_methods_in_powers_of_ten": 2.1, "in_ωB97M-V": {"set_by": "the products' parting", "ΔH_kJ_per_mol": 199, "log10_of_the_prefactor_of_exp(−ΔH/RT)_per_s": 15.8}}}, "species": [{"species": "SrMe2", "name": "dimethylstrontium", "formula": "C2H6Sr", "spin": "singlet", "starts_relaxed": {"by the learned potential": 16, "by DFT, until clearly higher": 1}, "in_PBE0-D3(BJ)": {"bonds_to_the_centre": [{"ligand": "Me", "count": 2, "distances_Å": {"Sr–C": 2.516}, "bond_order": 0.46, "relaxed_force_constant_N_per_m": 93, "ligand's_intrinsic_charge_e": -0.83}], "angles_degrees": {"C–Sr–C": [116]}, "centre's_charge_e": {"intrinsic": 1.65, "Bader": 1.49}, "dipole_moment_D": 6.34, "highest_filled_level_eV": -4.99, "orbital_gap_eV": 3.42, "zero_point_energy_kJ_per_mol": 169.1, "entropy_at_298_K_J_per_mol_K": 352, "strongest_harmonic_infrared_bands_[cm⁻¹,km/mol]": [[338, 105], [369, 137], [398, 55], [2974, 120], [3050, 185]], "atoms_Å": "Sr 0.000 0.000 0.000; C -0.192 -0.206 -2.500; H -1.168 0.167 -2.843; H 0.563 0.317 -3.102; H -0.152 -1.259 -2.816; C -2.024 -0.723 1.308; H -2.002 -1.797 1.541; H -2.927 -0.571 0.699; H -2.209 -0.213 2.263"}}, {"species": "SrMe", "name": "methylstrontium", "formula": "CH3Sr", "spin": "doublet", "⟨S²⟩_in_ωB97M-V": 0.752, "starts_relaxed": {"by the learned potential": 16, "by DFT, until clearly higher": 3}, "in_PBE0-D3(BJ)": {"bonds_to_the_centre": [{"ligand": "Me", "count": 1, "distances_Å": {"Sr–C": 2.484}, "bond_order": 0.44, "relaxed_force_constant_N_per_m": 105, "ligand's_intrinsic_charge_e": -0.88}], "centre's_charge_e": {"intrinsic": 0.87, "Bader": 0.74}, "centre's_intrinsic_spin_population": 0.87, "dipole_moment_D": 2.68, "highest_filled_level_eV": -3.7, "orbital_gap_eV": 1.85, "zero_point_energy_kJ_per_mol": 84.0, "entropy_at_298_K_J_per_mol_K": 269, "strongest_harmonic_infrared_bands_[cm⁻¹,km/mol]": [[378, 27], [1101, 9], [1425, 8], [2970, 67], [3046, 30]], "atoms_Å": "Sr 0.000 0.000 0.000; C 0.424 0.919 -2.268; H -0.389 1.569 -2.623; H 1.340 1.526 -2.316; H 0.540 0.134 -3.030"}}, {"species": "Me", "name": "methyl radical", "formula": "CH3", "smiles": "[CH3]", "spin": "doublet", "⟨S²⟩_in_ωB97M-V": 0.753}], "run_times": ["search over shapes, conformers and spins, with the learned potential OrbMol-v2, 3 runs (4 to 9 atoms): 13 to 23 s each on 4 vCPUs (AMD EPYC).", "PBE0-D3(BJ) relaxations and vibrations, in the DFT code, 3 runs (4 to 9 atoms): 14 to 141 s each on 4 vCPUs (AMD EPYC, Intel Xeon).", "single points in four functionals, with PBE0's charges and bond orders, in the DFT code, 3 runs (4 to 9 atoms): 15 to 106 s each on 4 vCPUs (AMD EPYC).", "PBE0 single points without and with spin–orbit coupling, in the DFT code, 3 runs (4 to 9 atoms): 3 to 23 s each on 4 vCPUs (AMD EPYC).", "CCSD(T) in a triple-zeta basis, and MP2 in a quadruple-zeta one, in the DFT code, 2 runs (5 to 9 atoms): 39 to 41 s each on 8 vCPUs (AMD EPYC).", "CCSD(T) in a triple-zeta basis, and MP2 in a quadruple-zeta one, in the DFT code (4 atoms): 4 s on 4 vCPUs (AMD EPYC).", "PBE0-D3(BJ) single points of the two unrelaxed fragments, in the DFT code (5 atoms): 15 s on 4 vCPUs (AMD EPYC)."]}